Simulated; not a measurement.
{"formula": "Mg7Al10", "space_group": "R-3m", "property": "electric field gradients and quadrupole couplings", "method": {"name": "r²SCAN", "program": "dft", "known_error": "In our tests on 74 crystals, 83 quadrupole couplings of various elements lay typically 10% from the measured ones, and within 25% four times in five, though small ones can be far off."}, "notes": ["The gradients are for atoms at rest. Vzz is the tensor's principal value of largest size. A coupling is the size of eQVzz/h, for the isotope's tabulated quadrupole moment Q (Stone, IAEA, INDC(NDS)-0833, 2021). A site's number counts its element's sites in the structure's order."], "caution": "Some of these results are doubtful; see the notes after them.", "values": {"sites": {"Mg1": {"Vzz_1e21_V_per_m2": 0.55, "asymmetry": 0.0, "isotope": "25Mg", "quadrupole_coupling_size_MHz": 2.64, "highest_NQR_line_MHz": 0.793}, "Mg2": {"Vzz_1e21_V_per_m2": -0.31, "asymmetry": 0.0, "isotope": "25Mg", "quadrupole_coupling_size_MHz": 1.49, "highest_NQR_line_MHz": 0.448}, "Mg3": {"Vzz_1e21_V_per_m2": -0.64, "asymmetry": 0.0, "isotope": "25Mg", "quadrupole_coupling_size_MHz": 3.09, "highest_NQR_line_MHz": 0.926}, "Mg4": {"Vzz_1e21_V_per_m2": 0.52, "asymmetry": 0.0, "isotope": "25Mg", "quadrupole_coupling_size_MHz": 2.5, "highest_NQR_line_MHz": 0.751}, "Al1": {"Vzz_1e21_V_per_m2": -0.88, "asymmetry": 0.0, "Vzz_axis": "along c (towards a neighbouring Mg)", "isotope": "27Al", "quadrupole_coupling_size_MHz": 3.12, "highest_NQR_line_MHz": 0.936}, "Al2": {"Vzz_1e21_V_per_m2": -1.8, "asymmetry": 0.0, "Vzz_axis": "along c (towards a neighbouring Mg)", "isotope": "27Al", "quadrupole_coupling_size_MHz": 6.4, "highest_NQR_line_MHz": 1.92}, "Al3": {"Vzz_1e21_V_per_m2": -0.9, "asymmetry": 0.94, "Vzz_axis": "at 30° to its shortest bond (to Al)", "isotope": "27Al", "quadrupole_coupling_size_MHz": 3.18, "highest_NQR_line_MHz": 0.849}}}, "structure": {"cell": {"a": 5.29, "c": 42.405}, "sites": [["Mg", "3a", 0, 0, 0], ["Mg", "6c", 0, 0, 0.139], ["Mg", "6c", 0, 0, 0.3753], ["Mg", "6c", 0, 0, 0.4476], ["Al", "6c", 0, 0, 0.2056], ["Al", "6c", 0, 0, 0.311], ["Al", "18h", 0.1643, 0.8357, 0.9251]], "relaxed_in": "r²SCAN", "starting_structure": "a guess, made by putting other elements into another crystal's structure, and relaxing or resizing it with learned potentials"}, "ground_state": {"method": "r²SCAN", "program": "dft", "energy_above_hull_meV_per_atom": 85, "magnetic_order": "none"}, "notes_on_the_results": {"notes": ["By Löwdin's projections, Al1's p orbital along the axis of Vzz holds 0.94 electrons, and the two across it 1.03 each on average; Al2's p orbital along the axis of Vzz holds 0.90 electrons, and the two across it 0.89 each on average; Al3's p orbital along the axis of Vzz holds 0.74 electrons, and the two across it 0.92 each on average. These counts move charge from anions to cations, so they compare only between sites with like neighbours, and to about 0.03 electron. In our tests an imbalance of under 0.2 electron followed the gradient poorly.", "At Mg1, Mg2, Mg3 and Mg4, a coarser mesh of k-points may change the gradient by up to a quarter, or by 0.04 × 10²¹ V/m² where it is small.", "Where the asymmetry is near 1, Vzz's sign and axis say little."]}, "run_times": {"this_property": ["r²SCAN single point with electric field gradients, 2 runs (17 atoms): 7 s (338 k-points) and 8 s (675 k-points) on 16 vCPUs (AMD EPYC).", "r²SCAN single point (17 atoms, 338 k-points): 8 s on 16 vCPUs (AMD EPYC).", "Together these used 6.1 vCPU-minutes."]}}